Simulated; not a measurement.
{"formula": "ReGaGe", "space_group": "I4mm", "property": "Bader charges", "method": {"name": "r²SCAN, with Bader's analysis of the density", "program": "our DFT code", "known_error": "In our tests on over 100 crystals, our DFT code's and VASP's mean charges of an element differed by 0.01 e in the median, and by about 0.3 e at most, in perchlorates, where our DFT code's match a calculation with all the electrons."}, "notes": ["A Bader charge is not an oxidation state: in a salt it's usually smaller, and in an alloy it also counts how the atoms share the space.", "Our own script averages the atoms' charges, and gives any maximum of the density on a bond between two like atoms of a non-metal or metalloid to those atoms.", "The values leave out spin–orbit coupling.", "The remaining notes are on the crystal's structure and ground state.", "In an intermetallic compound, boride, carbide or silicide of a transition metal, the gap in r²SCAN can be too wide as well as too narrow."], "values": {"mean_charges_e": {"Re": -0.41, "Ga": 0.39, "Ge": 0.02}, "mean_basin_volumes_Å3": {"Re": 17.6, "Ga": 11.8, "Ge": 13.8}}, "structure": {"cell": {"a": 3.258, "c": 8.144}, "sites": [["Re", "2a", 0, 0, 0], ["Ga", "2a", 0, 0, 0.331], ["Ge", "2a", 0, 0, 0.6571]], "relaxed_in": "r²SCAN", "starting_structure": "a calculated one, made by putting other elements into a structure from the Materials Project or the Crystallography Open Database and relaxing it with the learned potential PET-OMat"}, "ground_state": {"method": "r²SCAN", "program": "our DFT code", "energy_above_hull_meV_per_atom": 35, "magnetic_order": "none"}, "run_times": {"this_property": ["Our DFT code, r²SCAN single point with Bader charges (3 atoms, 4,800 k-points): 28 s on 4 vCPUs (Intel Xeon)."]}}